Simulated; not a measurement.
{"formula": "CoPd6Zn", "space_group": "P4/mmm", "property": "relaxed structure and formation energy", "method": {"name": "r²SCAN", "program": "dft", "known_error": "On magnetic metals in our tests, it missed measured formation enthalpies by 0.08 eV per atom and volumes by 2% on average. Its competing phases and elements may have used any of our builds. Put on one zero, their energies agreed within 0.13 meV per atom in nine of ten, but about one magnetic run in fifty ended in another state."}, "notes": ["A learned potential took the relaxation's first steps, and DFT finished it. No distortion of lower symmetry was looked for, except any that an order of spins or orbitals brings, so the crystal may be unstable against one.", "The hull is built from a list of measured and predicted phases of these elements, in the same method. Most of those were relaxed by a learned potential and then loosely by DFT, which in a few left the potential's cell as it was.", "In our tests the cohesive energies of 22 transition metals missed by 0.4 eV per atom on average, and a compound carries its elements' errors in proportion.", "The states at the Fermi level are averaged over about 0.1 eV.", "A label such as Pd1 counts that element's sites, in the structure's order.", "Our list of phases has no other structure of this formula, so none was compared.", "r²SCAN puts the magnetic metals Cr, Fe and Co too low in energy beside many of their compounds, so one that has been made can seem unstable, most of all where that element is among its competing phases. In our tests, the formation energies of CoSb, Co₂P, Zr₂Co, HfCo₂, FeGe, FeSi and Cr₃Si lay about 0.1 to 0.2 eV per atom above measured ones, but those of Pt's alloys with Cr or Fe (CrPt₃, FePt, FePt₃ and Fe₃Pt) lay about as far below.", "r²SCAN can give a metal moments that are too large, or that the real one lacks, and can choose the wrong order."], "structure": {"cell": {"a": 3.835, "c": 7.811}, "sites": [["Co", "1a", 0, 0, 0], ["Pd", "1c", 0.5, 0.5, 0], ["Pd", "1d", 0.5, 0.5, 0.5], ["Pd", "4i", 0, 0.5, 0.2471], ["Zn", "1b", 0, 0, 0.5]], "relaxed_in": "r²SCAN", "before_relaxation": {"source": "a calculated one from the Alexandria database", "space_group": "P4/mmm", "cell": {"a": 3.886, "c": 7.806}, "sites": [["Co", "1a", 0, 0, 0], ["Pd", "1c", 0.5, 0.5, 0], ["Pd", "1d", 0.5, 0.5, 0.5], ["Pd", "4i", 0, 0.5, 0.2454], ["Zn", "1b", 0, 0, 0.5]]}}, "values": {"formation_energy_eV_per_atom": -0.159, "energy_above_hull_meV_per_atom": 35, "cohesive_energy_eV_per_atom": 4.01, "band_gap_eV": 0.0, "states_at_fermi_level_per_eV_per_atom": 0.97, "unenhanced_sommerfeld_coefficient_mJ_per_K2_per_mol_of_atoms": 2.29, "density_g_per_cm3": 11.03, "volume_Å3_per_atom": 14.36, "magnetic_order": "ferromagnetic", "kind_of_order_is_decided_in_this_method": true, "net_moment_μB_per_formula_unit": 3.45, "dimensions_of_bonding": 3, "is_polar": false, "nearest_neighbours_Å": {"Co–Pd": 2.71, "Pd–Pd": 2.71, "Pd–Zn": 2.71}, "neighbours": {"Co": "12 Pd (4 at 2.71 and 8 at 2.72 Å) [cuboctahedron]", "Pd1": "4 Co at 2.71 Å and 8 Pd at 2.72 Å [cuboctahedron]", "Pd2": "4 Zn at 2.71 Å and 8 Pd at 2.75 Å [cuboctahedron]", "Pd3": "8 Pd (4 at 2.71, 2 at 2.72 and 2 at 2.75 Å), 2 Co at 2.72 Å and 2 Zn at 2.75 Å [cuboctahedron]", "Zn": "12 Pd (4 at 2.71 and 8 at 2.75 Å) [cuboctahedron]"}, "shortest_distances_of_other_pairs_Å": {"Co–Co": 3.83, "Zn–Zn": 3.83, "Co–Zn": 3.91}, "lowest_mixture_of_other_formulas": [{"formula": "CoPd8", "space_group": "I4/mmm", "share_of_atoms": 0.375, "formation_energy_eV_per_atom": -0.021, "structure_is_from": "OQMD"}, {"formula": "Pd2Zn", "space_group": "Pnma", "share_of_atoms": 0.375, "formation_energy_eV_per_atom": -0.48, "structure_is_from": "the Materials Project"}, {"formula": "CoPd2", "space_group": "I4/mmm", "share_of_atoms": 0.25, "formation_energy_eV_per_atom": -0.025, "structure_is_from": "Alexandria"}], "energy_above_that_mixture_meV_per_atom": 35}, "notes_on_the_results": {"notes": ["The formation energy is relative to ferromagnetic fcc Co (lower in r²SCAN than its usual form), fcc Pd (ferromagnetic in r²SCAN, unlike the real metal; the moments lower that metal by about 10 meV per Pd atom) and hcp Zn."]}, "run_times": {"relaxation_and_ground_state": ["The learned potential PET-OMat, first guess at the structure, which DFT may not use (8 atoms): 9 s on 4 vCPUs (AMD EPYC).", "r²SCAN single point, 9 runs: from 11 s (8 atoms, 72 k-points, spin-polarised) to 43 s (16 atoms, 200 k-points, spin-polarised, light settings) on 4 vCPUs (AMD EPYC), summing to 3.9 min.", "r²SCAN single point, 4 runs (spin-polarised): from 16 s (16 atoms, 192 k-points, light settings) to 38 s (32 atoms, 100 k-points, light settings) on 16 vCPUs (AMD EPYC), summing to 1.8 min.", "r²SCAN relaxation, 2 runs (spin-polarised, 5 steps): 12 s (8 atoms, 384 k-points) and 35 s (16 atoms, 392 k-points) on 16 vCPUs (AMD EPYC).", "r²SCAN single point (16 atoms, 200 k-points, spin-polarised, light settings): 42 s on 4 vCPUs (AMD EPYC).", "r²SCAN single point (16 atoms, 400 k-points, spin-polarised): 63 s on 16 vCPUs (AMD EPYC).", "r²SCAN relaxation, 2 runs (16 atoms, spin-polarised): 2.1 min (160 k-points, 7 steps) and 4.0 min (400 k-points, 6 steps) on 16 vCPUs (AMD EPYC).", "r²SCAN single point with band energies (8 atoms, 810 k-points, bands at 175 k-points, spin-polarised): 19 s on 16 vCPUs (AMD EPYC).", "Together these used 3.0 vCPU-hours."]}}